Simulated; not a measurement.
{"formula": "C16H20INO2", "space_group": "P-1", "property": "spin–orbit splittings at the band edges", "method": {"name": "r²SCAN with spin–orbit coupling", "program": "dft", "known_error": "In our tests on 11 semiconductors with no atom heavier than tellurium, r²SCAN's split-off energies were typically 5% under the measured ones (in Carrier and Wei, arXiv:cond-mat/0403409), while its gaps are usually too narrow, and its spin splittings have had only one test against measurement (Sakano et al., arXiv:1205.3005)."}, "notes": ["The bands, and so the gap, were made self-consistent with spin–orbit coupling, with no atom moved.", "The crystal has an inversion, which with time reversal keeps every level twofold, so no band's spins are split."], "caution": "The crystal's structure or ground state is in some doubt; see the notes after the results.", "structure": {"cell": {"a": 6.835, "b": 10.121, "c": 11.391, "alpha": 101.73, "beta": 95.88, "gamma": 93.2}, "sites": [["C", "2i", 0.0858, 0.3326, 0.4487], ["C", "2i", 0.1413, 0.3236, 0.5779], ["C", "2i", 0.1607, 0.1519, 0.693], ["C", "2i", 0.1977, 0.2474, 0.8019], ["C", "2i", 0.1527, 0.0132, 0.6936], ["C", "2i", 0.2272, 0.2024, 0.9091], ["C", "2i", 0.1829, 0.9702, 0.8006], ["C", "2i", 0.2228, 0.0641, 0.9113], ["C", "2i", 0.2577, 0.0259, 0.0261], ["C", "2i", 0.2625, 0.8982, 0.0453], ["C", "2i", 0.294, 0.869, 0.1637], ["C", "2i", 0.3097, 0.9684, 0.2706], ["C", "2i", 0.2906, 0.6272, 0.0682], ["C", "2i", 0.3304, 0.935, 0.382], ["C", "2i", 0.329, 0.7039, 0.2849], ["C", "2i", 0.342, 0.7998, 0.3901], ["H", "2i", 0.0426, 0.3774, 0.6377], ["H", "2i", 0.0712, 0.6945, 0.5802], ["H", "2i", 0.091, 0.6103, 0.7846], ["H", "2i", 0.1199, 0.4363, 0.4392], ["H", "2i", 0.1348, 0.3772, 0.215], ["H", "2i", 0.2027, 0.355, 0.8037], ["H", "2i", 0.1181, 0.9415, 0.6082], ["H", "2i", 0.1428, 0.6169, 0.0194], ["H", "2i", 0.1726, 0.2674, 0.3893], ["H", "2i", 0.2543, 0.2755, 0.9943], ["H", "2i", 0.1775, 0.8625, 0.7983], ["H", "2i", 0.2852, 0.1113, 0.1025], ["H", "2i", 0.2921, 0.3667, 0.6107], ["H", "2i", 0.2399, 0.8134, 0.9688], ["H", "2i", 0.3039, 0.0733, 0.2643], ["H", "2i", 0.334, 0.014, 0.4623], ["H", "2i", 0.3213, 0.5344, 0.0981], ["H", "2i", 0.3394, 0.5971, 0.2833], ["H", "2i", 0.361, 0.7685, 0.4759], ["H", "2i", 0.3974, 0.6494, 0.0086], ["O", "2i", 0.0222, 0.4124, 0.1761], ["O", "2i", 0.1276, 0.1826, 0.5833], ["N", "2i", 0.3051, 0.7373, 0.1755], ["I", "2i", 0.4665, 0.6511, 0.7371]], "relaxed_in": "r²SCAN+rVV10", "starting_structure": "a measured one from the Crystallography Open Database"}, "values": {"r²SCAN_gap_without_the_coupling_eV": 1.86, "r²SCAN_gap_with_the_coupling_eV": 1.85, "valence_top_at": "Γ", "conduction_bottom_at": "Γ", "valence_spin_splitting_meV": 0, "valence_spin_splitting_coefficient_α_eV_Å": 0, "conduction_spin_splitting_meV": 0, "conduction_spin_splitting_coefficient_α_eV_Å": 0}, "ground_state": {"method": "r²SCAN+rVV10", "program": "dft", "energy_above_hull_meV_per_atom": 164, "magnetic_order": "none"}, "notes_on_the_results": {"notes": ["Without the coupling, neither edge is a threefold level that lies clear of the other bands, so no split-off energy is given.", "The remaining notes are on the crystal's structure and ground state.", "In our tests on crystals of molecules, so narrow a gap in r²SCAN+rVV10 was typically 25 to 40% narrower than HSE06's, which may itself be too narrow."]}, "run_times": {"this_property": ["r²SCAN single point, 2 runs (80 atoms): 6 s (12 k-points) and 17 s (60 k-points) on 16 vCPUs (AMD EPYC).", "r²SCAN single point with band energies, 2 runs (80 atoms, 12 k-points): 7 s (bands at 7 k-points) and 21 s (bands at 82 k-points) on 16 vCPUs (AMD EPYC).", "r²SCAN+SOC single point with band energies (80 atoms, 12 k-points, with a search for the band edges over many further k-points): 23 s on 16 vCPUs (AMD EPYC).", "Together these used 20 vCPU-minutes."]}}